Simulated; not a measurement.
{"formula": "NaEuMo2O8", "space_group": "I-4", "property": "Mössbauer parameters", "of": {"nucleus": "151Eu"}, "method": {"name": "r²SCAN", "program": "dft", "known_error": "In our tests its isomer shifts missed 26 measured ones by 1.3 mm/s on average, of a range of 14."}, "notes": ["The parameters are for atoms at rest. Velocities are for the γ ray of 21.54 keV. The coupling is eQVzz, for the ground level's tabulated quadrupole moment Q of +903 mb (Stone, IAEA, INDC(NDS)-0833, 2021).", "The isomer shift is against EuF₃, from the density at the nucleus by a straight line that is fitted to the measured shifts of 26 sites. It spreads the shifts of Eu(II) about half as widely again as they are measured. For Eu(III) it has held only in oxides and a fluoride. Beside Cl and Br, r²SCAN left that ion partly divalent, and its shift 4 mm/s too low. We haven't compared this nucleus's calculated couplings with measured ones.", "Spin–orbit coupling is left out, which can move the gradients at and beside Eu. In our tests it moved some heavy elements' by next to nothing, and Bi's in Bi₂Se₃ by over half.", "The gradients are those of the magnetic state, whose order, uneven filling of the orbitals or slight distortion can give a site a gradient or an asymmetry that the structure's symmetry forbids.", "The line was fitted to shifts from −13.6 to +0.8 mm/s, so one outside that range may be further off.", "The remaining notes are on the crystal's structure and ground state.", "r²SCAN puts Eu's filled 4f levels too high, which narrows the gap of a compound of divalent Eu or closes it, and its volume can be 5% too small. It also binds trivalent Eu too weakly, by about 0.6 eV for each Eu atom beyond its usual error, in our test against measurement.", "Beside the open 4f shell of trivalent Ce, Eu or Yb, the gap in r²SCAN usually opens at the 4f levels, and was 4 to 8 times too narrow in our tests on five oxides.", "r²SCAN can choose the wrong magnetic order, or give one to a crystal that really has none."], "caution": "The crystal's structure or ground state is in some doubt; see the notes after the results.", "structure": {"cell": {"a": 5.24, "c": 11.325}, "sites": [["Na", "2a", 0, 0, 0], ["Eu", "2c", 0, 0.5, 0.25], ["Mo", "2b", 0, 0, 0.5], ["Mo", "2d", 0, 0.5, 0.75], ["O", "8g", 0.1462, 0.2392, 0.4117], ["O", "8g", 0.1568, 0.7416, 0.8329]], "relaxed_in": "r²SCAN", "starting_structure": "a calculated one from the Materials Project"}, "values": {"sites": {"Eu": {"isomer_shift_mm_per_s": 1.1, "quadrupole_coupling_mm_per_s": null}}}, "ground_state": {"method": "r²SCAN", "program": "dft", "energy_above_hull_meV_per_atom": 0, "magnetic_order": "ferromagnetic", "kind_of_order_is_decided_in_this_method": false}, "notes_on_the_results": {"notes": ["At Eu the calculation gives a quadrupole coupling eQVzz of −9.44 mm/s, from Vzz = −7.51 along c and η = 0, with Vzz in 10²¹ V/m².", "No quadrupole coupling is given as a value, since the f shell isn't half full, and this calculation can't be relied on for which of its orbitals are filled.", "No hyperfine field is given, since in our tests at Eu and Gd its contact part was 3 to 8 times the whole measured field.", "The remaining notes are on the crystal's structure and ground state.", "Its Eu has a moment of about 6 μB, which marks it as trivalent, or nearly so. The real trivalent ion has no moment in its ground state, since its orbital moment, which is left out here, cancels its spin. r²SCAN also puts its one empty majority-spin 4f level at or just above the Fermi level, which closes any real gap or makes it far too narrow.", "The magnetic order is undecided, since the lowest states are too close to rank with confidence."]}, "run_times": {"this_property": ["r²SCAN single point with electric field gradients (12 atoms, 256 k-points, spin-polarised): 1.8 min on 4 vCPUs (Intel Xeon)."]}}